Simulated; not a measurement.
{"formula": "ZnP2", "space_group": "P4_32_12", "property": "point defect", "of": {"defect": "Si on P's site", "site": ["P", "8b", 0.1808, 0.6967, 0.441]}, "method": {"name": "r²SCAN supercell at one k-point, searched from several starting structures in PBEsol, corrected for its size, and set against HSE06's band edges", "program": "VASP 6.6.1, with our DFT code for the band edges and the permittivity, and pydefect 0.10.1 for the correction", "known_error": "Twenty-four acceptors' levels were 0.26 eV from measured ones on average, and mostly too deep; formation energies were 0.5 eV off for Schottky and Frenkel pairs, nearly all in halides, and a like calculation of neutral oxygen vacancies was 0.8 eV off."}, "notes": ["Only the nearest neighbours are listed, so longer bonds may be left out.", "The remaining notes are on the crystal's structure and ground state.", "The gap in r²SCAN is typically 20 to 30% too narrow, by our tests."], "caution": "Some of these results are doubtful; see the notes after them.", "structure": {"cell": {"a": 5.059, "c": 18.432}, "sites": [["Zn", "8b", 0.1374, 0.3457, 0.1991], ["P", "8b", 0.0087, 0.0178, 0.374], ["P", "8b", 0.1808, 0.6967, 0.441]], "relaxed_in": "r²SCAN", "starting_structure": "a measured one from the Crystallography Open Database"}, "values": {"host_band_gap_eV": 2.15, "stable_charges": [0, -1], "further_charges_may_be_stable": true, "transition_levels": [{"charges": "0/-1", "above_valence_band_eV": 0.81, "below_conduction_band_eV": 1.34}], "formation_energy_with_fermi_level_at_valence_band_top_eV": {"0": 1.67, "-1": 2.48}, "formation_energy_with_fermi_level_in_mid_gap_eV": 1.4, "growth_for_these_energies": {"favours_the_defect": "most", "chemical_potentials_from_elements_at_0_K_eV": {"Si": -0.62, "P": -0.4}, "in_equilibrium_with": ["solid Zn₃P₂ from the Materials Project", "solid ZnSiP₂ from the Materials Project"]}, "unpaired_electrons": {"0": 1, "-1": 0}, "capture_of_a_carrier": {"charge_before": 0, "captures": "electron", "zero_phonon_line_eV": 1.34, "relaxation_energy_eV": 0.15, "mean_phonon_energy_meV": 35, "huang_rhys_factor": 4.4, "classical_barrier_to_nonradiative_capture_eV": 2.32, "emission_peak_if_radiative_eV": 1.19, "emission_width_at_300_K_eV": 0.22}}, "ground_state": {"method": "r²SCAN", "program": "our DFT code", "energy_above_hull_meV_per_atom": 0, "magnetic_order": "none"}, "notes_on_the_results": {"notes": ["Charges from +1 to −1 were calculated, in a supercell of 96 atoms whose images lie 10.1 Å apart. There, at one mean-value k-point, away from Γ, VASP relaxed seven defect structures with PBEsol, and then, with r²SCAN, the best at each charge that the defect held. A relaxation stops, often at its first step in the second functional, once it is predicted to gain under 4 meV more in the first or 8 meV in the second, and that gain is counted. One that runs out of steps may have up to 50 meV left. The size correction (after Kumagai and Oba) uses a static permittivity of 9.5 to 10.2 by axis. Of two sites it is on the one that is lowest at a charge of −1, by 0.07 eV in PBEsol. Its other charges were started only there, and on another site its levels may differ.", "Aligned by the mean electrostatic potential, HSE06's valence-band top lies 0.30 eV below r²SCAN's, and its conduction-band bottom 0.20 eV above r²SCAN's, whose gap is 1.65 eV with the supercell's settings. Unless it is said below, a deep level stays put while those edges move, so its depth changes by that edge's shift.", "It isn't clear whether one of its orbitals shifts with a band edge from r²SCAN to HSE06, which leaves its donor level (between 1.84 and 2.15 eV below the conduction-band bottom) unsettled.", "At a charge of −1, it has 2 P at 2.23 to 2.26 Å and 2 Zn at 2.33 to 2.38 Å, where P had 2 P at 2.17 to 2.22 Å and 2 Zn at 2.35 to 2.40 Å. At a charge of 0, with one unpaired electron and 39% of the atoms' spin on one Si and one Zn, it has 2 P at 2.24 Å and 2 Zn at 2.43 Å, where P had 2 P at 2.17 to 2.22 Å and 2 Zn at 2.35 to 2.40 Å. At a charge of +1, it has 2 P at 2.23 Å and 2 Zn at 2.43 to 2.56 Å, where P had 2 P at 2.17 to 2.22 Å and 2 Zn at 2.35 to 2.40 Å.", "At a charge of 0 the defect can capture an electron from the conduction-band bottom, which frees 1.34 eV. The atoms then move, by 1.6 amu^½ Å in mass-weighted distance, and give 0.15 eV to phonons, so the emission peaks at 1.19 eV. By the forces that set off that motion, the phonons' mean energy is 35 meV, and so the Huang–Rhys factor is 4.4. That makes the band 0.17 eV wide at half its height in the cold, and 0.22 eV at 300 K. The two states' parabolas cross 2.3 eV up, which is the classical barrier to capture without light. Any error in HSE06's gap passes into these energies. Stiff modes rule the phonons' mean energy, so the Huang–Rhys factor is a lower bound. In our tests in GaN, this method's emission peaks were 0.15 to 0.9 eV too low.", "The energy at a charge of +1 turns on whether one of its orbitals shifts with a band edge from r²SCAN to HSE06, so neither that nor its levels are settled. Whether a charge more positive than 0 is stable isn't known, since that turns on an energy that this method can't give.", "These numbers aren't settled, and are only for information. With the Fermi level at the valence-band top, the formation energy came out at 1.37 eV at a charge of +1. Counted from the valence-band top, the runs put the level (+1/0) at 0.30 eV."]}, "run_times": {"this_property": ["Our DFT code, r²SCAN single point (24 atoms, 32 k-points): 16 s on 4 vCPUs (AMD EPYC).", "Our DFT code, HSE06 single point with band energies (24 atoms, 36 k-points, bands at 1 k-point): 2.8 min on 16 vCPUs (AMD EPYC).", "Our DFT code, r²SCAN single point with band energies (24 atoms, 36 k-points, bands at 4 k-points): 17 s on 4 vCPUs (AMD EPYC).", "Our DFT code, r²SCAN DFPT Γ-point phonons, permittivity and Born charges with their ground state (24 atoms, 32 k-points, further k-points of its own for the field's response): 2.4 min on 16 vCPUs (AMD EPYC).", "pydefect, finite-size charge corrections, 9 runs: 2 to 3 s each on 4 vCPUs, summing to 23 s.", "Its runs, timed or not, include those on the perfect crystal, and any on an element, but not those behind its hull of competing phases."]}}